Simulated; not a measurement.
{"step": "CH3CHCH2* → CH3CCH2* + H*", "face": "tetragonal WSi₂(112)", "about": "Part of a network of reactions for the thermal atomic layer deposition of WSi2 on itself. The slab was cut from the crystal at rev-vdW-DF2's lattice (a = 3.226, c = 7.858 Å), and is 8.4 Å thick, with its lowest 57% of atoms held and Si outermost. In rev-vdW-DF2 it had the lowest surface energy of 19 endings of 9 low-index faces that aren't polar, each in its smallest cell, at chemical potentials midway between those of the film's equilibria with its two neighbouring solids. In rev-vdW-DF2's tests of this slab with Cl, CO and an adatom, a finer k-mesh than the energies' moved an energy of adsorption by up to 0.005 eV (0.3%), a wider cell (where the site was the same) by 0.04 eV (2.4%), and more held layers by 0.09 eV (5.5%), where the percentages are of those energies' mean size. Its outer atoms shift off their symmetric places, in patterns that lie within 0.02 eV a cell of one another. The film is taken to be this form of the crystal, though it may grow in another, or be amorphous.", "method": "Plane-wave PAW DFT in our DFT code. rev-vdW-DF2 made the structures and vibrations, from starts that learned potentials proposed, and r²SCAN+rVV10, optB88-vdW and RPBE are single points on those structures. optB88-vdW is close kin to rev-vdW-DF2, so their agreement shows little, and RPBE has no dispersion, so it binds large fragments too weakly. A star marks what is adsorbed. Each fragment is alone in its cell on a clean face, where a film that grows is crowded and rough. Energies are electronic, with no zero-point energy unless they say so. The slab is W24Si60, with its lowest 48 atoms held, in a cell of 1.24 nm² by 25 Å, with a dipole correction. Its k-mesh is 2×2 shifted for structures and 3×3 for energies, which are extrapolated from a Gaussian smearing of 0.2 eV. Each energy had a search for lower electronic states. rev-vdW-DF2's also tested for a magnet, and the other methods have spin only where it found one. Wavenumbers are with the slab held still, so by the reduced mass the stretch of a bond to one of its atoms is too low, by up to about half where that atom is much the lighter. Reactants and products are each at their lowest found, and apart, from runs that aren't among those timed here. Free molecules and solids were relaxed in rev-vdW-DF2 too, in cells and meshes of their own, and each method has one cutoff for them and the slab. Atoms count as bonded within 1.22 times the sum of their covalent radii plus 0.1 Å, and hollows of different stacking aren't told apart.", "search": "The learned potential PET-MAD began 18 scans and 40 guesses with the bonds half made, and refined the lowest, which it also tried at 24 other places. Another learned potential climbed from 32 copies of the lowest tops. DFT tried 1 of the lowest paths, and a lower one may exist. Moves between sites and conformers are taken to be faster than the step. One calculator jumped between all these structures, which is the likely cause of any warning on its trajectory's energy.", "known_errors": ["Against 15 barriers of small molecules on Ru, Rh, Ir and NiAl, derived from measurements (three are those of functionals that match molecular beams, one of them RPBE), the mean absolute error was 0.41 eV (46% of the mean size) in rev-vdW-DF2, 0.50 (55%) in r²SCAN+rVV10, 0.35 (39%) in optB88-vdW and 0.16 (18%) in RPBE. On average rev-vdW-DF2 put the 7 from the gas 0.56 eV (77%) too low, the 5 splittings on the surface 0.29 eV (31%) too low and the 3 recombinations 0.28 eV (22%) too high. In rev-vdW-DF2, 29 differences between them of over 0.2 eV (0.87 on average) were 58% off, and 86% had the right sign. So rev-vdW-DF2 missed our pass mark (0.2 eV and 25%, with differences under 50% off and 85% right in sign). RPBE met it. Trends between faces are barely tested. No measured case had a halogen, a precursor or a large ligand, or was on Mo or a silicide.", "A random 162 steps were searched again on PET-MAD alone, about three times as hard and from another seed. In rev-vdW-DF2 its top was over 0.1 eV lower (about 14% of a typical barrier) in 24, and that much higher in 11. Only 10 of the lower ones were converged saddles that lead to the products, and those were at most 0.5 eV lower.", "As a test of the program alone, VASP made r²SCAN+rVV10 single points on the same structures for 1099 steps of smaller fragments without spin. Its barriers differed from our DFT code's by a mean 0.004 eV (0.6% of their mean size), and by at most 0.03."], "outcome": "The top is a saddle that was converged on DFT's forces, with a negative curvature along its mode. DFT relaxations from its two sides gave the structures before and after it. Those could stop at 0.05 eV/Å, so either may be a shelf and no true minimum.", "top_above_the_reactants_eV": {"rev-vdW-DF2": 1.24, "r²SCAN+rVV10": 1.36, "optB88-vdW": 1.31, "RPBE": 1.5, "range": "0.26 eV, 19% of their mean size (0.12 eV without RPBE)"}, "top_above_the_free_molecule_eV": {"rev-vdW-DF2": -0.1, "r²SCAN+rVV10": -0.18, "optB88-vdW": -0.01, "RPBE": 0.93, "range": "1.11 eV, 364% of their mean size (0.17 eV without RPBE)", "signs": "differ, but only by RPBE's"}, "reaction_energy_eV": {"rev-vdW-DF2": 0.05, "r²SCAN+rVV10": 0.06, "optB88-vdW": -0.02, "RPBE": -0.12, "range": "0.18 eV, of values near zero (0.08 eV without RPBE)", "signs": "differ, but only by RPBE's"}, "rates": {"about": "By transition-state theory, at kT/h over the highest in free energy of the top and the two sides, with no tunnelling, diffusion or count of equivalent paths. Where two fragments meet, a constant is per site, and is to be multiplied by both coverages. The adsorbate's atoms vibrate harmonically on a rigid slab, with imaginary modes and those under 50 cm⁻¹ raised to that, which understates the entropy of what is loosely bound.", "°C": [200, 300, 400], "forward": {"rev-vdW-DF2_zero_point_change_to_the_top_eV": -0.18, "rev-vdW-DF2_prefactor_over_the_top_at_300_°C_per_s": "5.8e+12", "log10_rate_constant_per_s": {"rev-vdW-DF2": [1.4, 3.4, 4.9], "r²SCAN+rVV10": [0.1, 2.4, 4.0], "optB88-vdW": [0.6, 2.8, 4.4], "RPBE": [-1.4, 1.1, 2.9], "range": [2.8, 2.3, 2.0], "range_without_RPBE": [1.3, 1.0, 0.9]}}, "backward": {"rev-vdW-DF2_zero_point_change_to_the_top_eV": -0.06, "rev-vdW-DF2_prefactor_over_the_top_at_300_°C_per_s": "3.4e+11", "log10_rate_constant_per_s": {"rev-vdW-DF2": [-0.5, 1.6, 3.1], "r²SCAN+rVV10": [-1.7, 0.6, 2.3], "optB88-vdW": [-2.1, 0.3, 2.0], "RPBE": [-5.2, -2.3, -0.2], "range": [4.7, 3.9, 3.3], "range_without_RPBE": [1.6, 1.3, 1.1]}}, "from_the_gas": {"about": "Of an ideal gas that is trapped at every collision, and then either leaves or takes this step, on 15 sites a nm².", "collisions_per_site_and_s_at_10_Pa": [12000.0, 11000.0, 10000.0], "log10_chance_per_collision": {"rev-vdW-DF2": [-3.0, -3.3, -3.5], "r²SCAN+rVV10": [-2.1, -2.6, -2.8], "optB88-vdW": [-3.9, -4.0, -4.1], "RPBE": [-13.9, -12.3, -11.1], "range": [11.8, 9.7, 8.3], "range_without_RPBE": [1.8, 1.4, 1.3]}}}, "in_rev-vdW-DF2": {"apart": {"CH3CHCH2*": "C to 1 Si (×2)", "CH3CCH2*": "C to 1 Si", "H*": "H to 1 Si"}, "along_the_path": {"before": {"eV_against_the_top_on_the_structures_mesh": -1.09, "parting_C4–H5_Å": 1.1, "bonded": "C to 1 Si (×2)"}, "top": {"eV_against_the_top_on_the_structures_mesh": 0.0, "parting_C4–H5_Å": 1.82, "bonded": "C to 1 Si; C to 1 Si and 1 W; H to 1 W"}, "after": {"eV_against_the_top_on_the_structures_mesh": -0.26, "parting_C4–H5_Å": 2.58, "bonded": "C to 1 Si; C to 1 Si and 1 W; H to 1 Si and 1 W"}}, "at_the_top": {"bonds_to_the_slab_Å": {"C1–Si(s)": [1.89], "C4–Si(s)": [1.88], "C4–W(s)": [2.49], "H5–W(s)": [1.77]}, "own_bonds_Å": {"C1–H2": 1.11, "C1–H3": 1.1, "C1–C4": 1.52, "C4–C6": 1.52, "C6–H7": 1.1, "C6–H8": 1.11, "C6–H9": 1.1}, "bader_charge_e": -1.61, "bader_charges_e": {"C1": -0.64, "H2": 0.01, "H3": 0.02, "C4": -0.84, "H5": -0.19, "C6": 0.02, "H7": 0.01, "H8": -0.0, "H9": 0.0}, "work_function_eV": {"clean": 4.63, "with_it": 4.33}, "d_band_centre_of_the_bonded_atoms_when_clean_eV": -0.31, "largest_move_of_a_slab_atom_Å": 0.7, "wavenumbers_cm-1": "598i 157 169 196 233 287 325 373 512 620 721 881 970 1001 1077 1094 1132 1343 1379 1408 1411 1766 2892 2904 2949 2957 2991", "structure_Å": "C1 0.00 0.00 1.57; H2 -0.79 0.21 2.32; H3 0.98 0.07 2.08; C4 -0.24 -1.35 0.91; H5 -2.00 -1.06 0.60; C6 -0.57 -2.43 1.93; H7 0.28 -2.54 2.63; H8 -1.46 -2.16 2.52; H9 -0.76 -3.42 1.47; Si(s) -0.17 1.13 0.07; W(s) -1.62 -1.00 -1.13; Si(s) 0.94 -1.92 -0.44"}}, "notes": ["No barrier was sought between the gas and its adsorbed state."], "run_times": ["a search for a fragment's poses with the learned potential PET-MAD (93 atoms): 576 s on 16 vCPUs (AMD EPYC).", "a search for a step's saddles with the learned potential PET-MAD (93 atoms): 857 s on 16 vCPUs (Intel Xeon).", "rev-vdW-DF2 search for a saddle and its ends in our DFT code, with the learned potential PET-MAD choosing the steps (93 atoms): 453 s on 16 vCPUs (AMD EPYC).", "rev-vdW-DF2 relaxation of a slab in our DFT code (84 atoms): 26 s on 16 vCPUs (AMD EPYC).", "rev-vdW-DF2 single point on a slab in our DFT code, with a search for lower electronic states, 3 runs (84 to 93 atoms): 16 to 452 s each on 16 vCPUs (AMD EPYC, Intel Xeon).", "r²SCAN+rVV10 single point on a slab in our DFT code, with a search for lower electronic states, 2 runs (84 to 93 atoms): 82 to 216 s each on 16 vCPUs (AMD EPYC, Intel Xeon).", "optB88-vdW single point on a slab in our DFT code, with a search for lower electronic states, 2 runs (84 to 93 atoms): 29 to 78 s each on 16 vCPUs (AMD EPYC, Intel Xeon).", "RPBE single point on a slab in our DFT code, with a search for lower electronic states, 2 runs (84 to 93 atoms): 19 to 38 s each on 16 vCPUs (AMD EPYC).", "searches for saddles and their ends with a learned potential, and not DFT (93 atoms): 21 s on one shared H100.", "rev-vdW-DF2 force constants of an adsorbate by finite differences in our DFT code, 2 runs (93 atoms): 315 to 350 s each on 16 vCPUs (AMD EPYC)."]}